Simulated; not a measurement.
{"formula": "TiV4Al5", "space_group": "P4/mmm", "property": "magnetic ground state among collinear orders", "method": {"name": "r²SCAN", "program": "dft", "known_error": "On metals of V to Ni other than oxides and halides in our tests, it told rightly whether a magnet has a net moment or is an antiferromagnet in 82 of 96, made strong magnets' net moments 14% too large on average, and gave moments to 13 of 22 that have no magnetic order. Its competing phases and elements may have used any of our builds. Put on one zero, their energies agreed within 0.13 meV per atom in nine of ten, but about one magnetic run in fifty ended in another state."}, "notes": ["The moments are spins alone, and a site's is that within a sphere whose radius is about 0.4 of its atom's shortest bond.", "A label such as V1 counts that element's sites, in the structure's order.", "Plain r²SCAN's moments in the antiferromagnetic metals that we tested were about right where the measured ones are large, but 1 to 2 μB too high where those are about 2 μB or less. Plain r²SCAN also gives moments, small or large, to many metals that have no magnetic order."], "caution": "Some of these results are doubtful; see the notes after them.", "values": {"magnetic_order": "antiferromagnetic", "kind_of_order_is_decided_in_this_method": true, "net_moment_μB_per_formula_unit": 0.0, "site_moments_μB": {"Ti": [0.53, -0.53], "V1": [1.29, -1.29], "V2": [1.28, -1.28]}, "list_of_orders": [{"order": "spins opposed in all of the V1–V1 pairs at 2.68 Å and half of the V2–V2 pairs at 3.97 Å (0.1 μB on Ti)", "energy_meV_per_magnetic_atom": -25}, {"order": "the ground state's order (spins opposed in all of the Ti–Ti pairs at 2.68 Å, all of the V1–V1 pairs at 2.68 Å and all of the V2–V2 pairs at 3.97 Å)", "energy_meV_per_magnetic_atom": -21}, {"order": "spins opposed in all of the Ti–Ti pairs at 2.68 Å, all of the V1–V1 pairs at 2.68 Å and none of the V2–V2 pairs at 3.97 Å (0.4 μB on Ti)", "energy_meV_per_magnetic_atom": -9.6}, {"order": "no moments", "energy_meV_per_magnetic_atom": 0}]}, "structure": {"cell": {"a": 2.709, "c": 20.119}, "sites": [["Ti", "1a", 0, 0, 0], ["V", "2g", 0, 0, 0.2015], ["V", "2g", 0, 0, 0.4029], ["Al", "1d", 0.5, 0.5, 0.5], ["Al", "2h", 0.5, 0.5, 0.1042], ["Al", "2h", 0.5, 0.5, 0.3022]], "relaxed_in": "r²SCAN", "starting_structure": "a calculated one from the Alexandria database"}, "ground_state": {"method": "r²SCAN", "program": "dft", "energy_above_hull_meV_per_atom": 54}, "notes_on_the_results": {"notes": ["By their coarse meshes of k-points, the list's energies can be several meV off.", "Spins are opposed in all of the V1–V1 pairs at 2.71 Å and in all of the V2–V2 pairs at 2.71 Å. Only some starts reach its moments, and DFT often gives such a metal moments that the real one lacks, so this one's may not be real.", "This is the lowest state found from ten collinear starts. The list's distances and energies, per V, are from rougher runs with fewer k-points, on the structure relaxed from parallel spins. With the two compared states relaxed and with the full k-points, this state lies 37 meV per V below the state without moments. The order that is lowest in the list ends 1.3 meV per V above this one. The list leaves out further states, from −4.8 up."]}}